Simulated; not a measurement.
{"formula": "BaMn2Si2O7", "space_group": "C2/c", "property": "surface energy and band edges", "of": {"face": "(1 1 1)", "termination": "Ba (out of BaMnSiO), with half a plane of O at 0.34 Å, O at 0.87 Å, Mn at 1.04 Å, SiO2 at 1.76 Å, half a plane of O at 1.89 Å, O at 2.10 Å, MnSiO (out of BaMnSiO) at 2.27 Å and MnO at 2.45 Å beneath it as cut"}, "method": {"name": "r²SCAN+U (U = 1.7 eV on Mn) on a slab", "program": "dft"}, "notes": ["The cut isn't flat, but goes round some atoms.", "With a U, the d or f electrons at a face may have several states, and no other was sought.", "The slab is bare and stoichiometric. A learned potential (PET-OMat) chose its cut and starting positions, from which r²SCAN+U relaxed it, with its middle held.", "The remaining notes are on the crystal's structure and ground state.", "In our tests on oxides of divalent Mn or Ni, the gap in r²SCAN with a U was mostly too narrow, by up to 1.8 eV.", "r²SCAN+U can choose the wrong magnetic order, or give one to a crystal that really has none."], "caution": "Some of these results are doubtful; see the notes after them.", "values": {"surface_energy_J_per_m2": null, "ionisation_energy_eV": null, "electron_affinity_eV": null}, "structure": {"cell": {"a": 7.306, "b": 12.991, "c": 14.007, "beta": 90.17}, "sites": [["Ba", "8f", 0.1972, 0.0168, 0.1212], ["Mn", "4e", 0, 0.2295, 0.25], ["Mn", "4e", 0, 0.7697, 0.25], ["Mn", "8f", 0.0328, 0.2334, 0.5094], ["Si", "8f", 0.1732, 0.3986, 0.6199], ["Si", "8f", 0.214, 0.3781, 0.1349], ["O", "8f", 0.0085, 0.3263, 0.8655], ["O", "8f", 0.0853, 0.2778, 0.1149], ["O", "8f", 0.087, 0.4831, 0.1207], ["O", "8f", 0.117, 0.1091, 0.9386], ["O", "8f", 0.1731, 0.1115, 0.2982], ["O", "8f", 0.2226, 0.1334, 0.7541], ["O", "8f", 0.2477, 0.3663, 0.5149]], "relaxed_in": "r²SCAN+U (U = 1.7 eV on Mn)", "starting_structure": "a calculated one from the Materials Project", "slab": {"atoms": 144, "thickness_A": 17.4, "surface_cell": {"a": 7.45, "b": 15.82, "gamma": 76.8}}}, "ground_state": {"method": "r²SCAN+U", "program": "dft", "energy_above_hull_meV_per_atom": 0, "magnetic_order": "ferrimagnetic"}, "notes_on_the_results": {"notes": ["More than 3.5 Å below the face, neighbouring atoms move 0.5 Å against each other as the slab relaxes, so it may no longer be a piece of this crystal. So its figures are unreliable, and none is given as a value.", "The cut breaks 10.5 Ba–O (2.76 to 3.18 Å) and 8.7 Mn–O (2.06 to 2.33 Å) bonds per nm², besides 1.7 Ba–O (3.49 Å) contacts, for the two new faces together."], "on_the_method": {"known_error": "None applies, since it gives no value."}}, "run_times": {"this_property": ["The learned potential PET-OMat, first guess at the structure, which DFT may not use (48 atoms): 15 s on 4 vCPUs (AMD EPYC).", "The learned potential PET-OMat, screening and relaxations of candidate slabs, 4 runs: from 3.1 min (at most 96 atoms, 1 face) to 25 min (at most 200 atoms, 9 faces) on 16 vCPUs, summing to 40 min.", "r²SCAN+U relaxation in a fixed cell (96 atoms, 6 k-points, spin-polarised, cell with vacuum, 6 steps): 3.6 min on 16 vCPUs (AMD EPYC).", "r²SCAN+U single point, 2 runs (spin-polarised): 4 s (48 atoms, 30 k-points) and 5 s (96 atoms, 6 k-points, cell with vacuum) on one H100 GPU.", "r²SCAN+U single point (48 atoms, 24 k-points, spin-polarised): 2.3 min on 4 vCPUs (Intel Xeon Platinum 8375C).", "r²SCAN+U relaxation in a fixed cell, 7 runs (spin-polarised, cell with vacuum): from 61 s (48 atoms, 9 k-points, 7 steps) to 5.7 min (144 atoms, 6 k-points, 7 steps) on 16 vCPUs (AMD EPYC), summing to 26 min.", "r²SCAN+U single point, 10 runs (spin-polarised): from 17 s (48 atoms, 18 k-points) to 2.8 min (144 atoms, 6 k-points, cell with vacuum) on 16 vCPUs (AMD EPYC), summing to 15 min.", "r²SCAN+U single point with band energies, 6 runs (spin-polarised): from 10 s (48 atoms, 12 k-points, bands at 1 k-point) to 8.2 min (144 atoms, 6 k-points, bands at 17 k-points, cell with vacuum) on 16 vCPUs (AMD EPYC), summing to 27 min.", "HSE06 single point (48 atoms, 12 k-points, spin-polarised): 49 s on 32 vCPUs (AMD EPYC).", "HSE06 single point, 2 runs (spin-polarised, cell with vacuum): 98 s (48 atoms, 4 k-points) and 4.0 min (96 atoms, 2 k-points) on 16 vCPUs (AMD EPYC).", "Together these used 32 vCPU-hours and 9 s of an H100.", "These runs were for 4 cuts of its faces together."]}}